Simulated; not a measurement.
{"material": "amorphous Ta₇₆Hf₂₄ oxide", "family": "optical oxide films and glasses", "design": {"base": "Ta", "second": "Hf", "second_percent": 24, "third": null, "third_percent": 0, "fourth": null, "fourth_percent": 0}, "nominal_atomic_percent": {"Hf": 7.1, "O": 70.41, "Ta": 22.49}, "method": "One cell of this glass, which learned potentials quenched from the melt and DFT then relaxed. One cell's values scatter about the glass's. Springs kept the hot anions from pairing. So fast a quench leaves more disorder than a real glass has, and the composition may really crystallise or unmix. VASP then calculated the cells in r²SCAN+rVV10 at one k-point, without spin. A cell counts as relaxed if no force is over 0.15 eV/Å. A learned potential proposes how the ions follow a strain or a field, and directions in which it slides are pinned. That can leave one cell's modulus a fifth too high. The moduli are Voigt's averages, an upper bound. Neighbours are counted within 1.32 times the cation's usual distance to its three nearest anions, and their means are over the cations. The mean bond length averages each kind of bond's median. The formation energy is from the elements' crystals and molecules, whose runs had their own cutoff and k-meshes, with no correction. The electrons' responses are plain r²SCAN's. The spectrum is of independent electrons on a finer mesh, with the empty bands raised by HSE06's shift. Tauc's line is fitted where α is 30,000 to 200,000 per cm, and no gap is given where it ends well below the cells' lowest transitions. The index is at 633 nm, from ε∞ in a finite field, with that spectrum's dispersion.", "check_against_measurements": {"summary": "Against measurements on dense films and bulk glasses of oxides and oxynitrides, this method's mean error, and its root-mean-square error in a change, were: density 1% low and 5% (45 cases); Young's modulus 18% low and 21% (29 cases); index 1% high and 3% (34 cases); dielectric constant κ 3% low and 37% (76 cases); Tauc gap 13% low and 23% (31 cases, and 1 with no value). Over amorphous materials of all sorts, they were 1% high and 2% for 50 bond lengths, and 1% high and 13% for 53 coordination numbers. No formation energy or thermal conductivity was compared.", "properties": {"density": {"bar": "met", "least_change_taken_as_resolved": "12%"}, "Young's modulus": {"bar": "missed, with an error in a change of 21% (23% among films), against a bar of 11% and 64% for predicting no change", "least_change_taken_as_resolved": "26%"}, "refractive index": {"bar": "missed, with an error in a change of 4.1% among films, against a bar of 3.5% and 19% for predicting no change", "least_change_taken_as_resolved": "7%"}, "dielectric constant κ": {"bar": "missed, with an error in a change of 37% (45% among films), against a bar of 15% and 90% for predicting no change", "least_change_taken_as_resolved": "57%"}, "Tauc gap": {"bar": "missed, with an error in a change of 23%, against a bar of 9% and 39% for predicting no change", "least_change_taken_as_resolved": "26%"}, "mean bond length": {"bar": "missed, with an error in a change of 2.7% among films, against a bar of 2% and 22% for predicting no change", "least_change_taken_as_resolved": "4%"}, "mean coordination number": {"bar": "missed, with an error in a change of 13% (15% among films), against a bar of 10% and 69% for predicting no change", "least_change_taken_as_resolved": "17%"}}}, "atoms_in_the_cell": {"Hf": 7, "O": 69, "Ta": 22}, "density_g_per_cm3": 8.123, "youngs_modulus_gpa": 104.278, "mean_coordination": 6.0, "mean_bond_length_angstrom": 2.013, "formation_energy_ev_per_atom": -3.183, "static_dielectric_constant": 21.631, "refractive_index": 2.112, "tauc_gap_ev": 4.783, "bulk_modulus_gpa": 77.474, "shear_modulus_gpa": 40.872, "electronic_dielectric_constant": 4.292, "hse06_gap_between_levels_at_gamma_ev": 4.762, "failures": [], "structure_from_the_learned_potential": {"cubic_cell_side_angstrom": 10.971, "positions_angstrom": {"Hf": [[6.396, 6.156, 7.445], [4.058, 9.986, 10.888], [0.422, 2.009, 1.795], [6.901, 4.9, 3.575], [5.802, 7.662, 4.488], [4.181, 10.248, 3.201], [0.588, 4.755, 9.599]], "O": [[3.124, 8.429, 9.767], [10.639, 8.679, 3.572], [9.915, 2.346, 5.716], [7.913, 2.024, 7.657], [7.941, 3.467, 10.943], [10.405, 0.65, 8.509], [4.336, 5.917, 7.238], [4.302, 1.293, 3.873], [2.439, 9.768, 4.022], [0.058, 9.166, 0.772], [10.014, 6.545, 1.807], [4.379, 9.926, 7.922], [4.936, 5.539, 10.052], [4.962, 9.669, 4.994], [5.764, 3.217, 3.116], [7.125, 0.739, 4.062], [10.765, 3.798, 0.735], [0.975, 2.511, 7.035], [7.459, 8.932, 4.945], [0.618, 0.153, 2.567], [3.597, 6.764, 4.703], [2.908, 9.55, 1.548], [6.473, 5.835, 5.299], [7.313, 9.861, 7.876], [1.628, 7.318, 2.746], [2.385, 2.219, 1.438], [6.917, 5.485, 0.87], [9.604, 5.755, 10.359], [0.74, 9.464, 9.09], [4.713, 7.735, 0.46], [5.433, 8.714, 2.698], [2.5, 5.446, 9.11], [5.875, 0.884, 6.445], [1.182, 5.009, 3.516], [7.242, 6.956, 3.111], [9.425, 1.889, 2.556], [1.998, 0.129, 7.247], [7.647, 3.102, 4.686], [8.424, 5.931, 7.222], [1.046, 6.676, 10.639], [4.559, 0.515, 1.461], [5.918, 9.907, 10.314], [6.454, 4.284, 8.436], [9.475, 8.425, 9.749], [8.686, 4.557, 2.741], [2.246, 4.53, 5.92], [5.892, 2.253, 9.684], [8.546, 10.66, 10.268], [10.388, 4.84, 5.373], [6.853, 7.396, 8.976], [0.845, 2.459, 3.829], [3.967, 2.276, 7.93], [9.868, 8.409, 6.698], [9.347, 6.94, 4.676], [10.061, 3.609, 8.721], [0.293, 5.864, 7.903], [2.967, 5.681, 1.068], [5.048, 5.989, 2.854], [5.52, 3.329, 6.116], [9.533, 10.845, 4.866], [3.385, 3.895, 3.171], [5.787, 7.932, 6.576], [0.041, 0.901, 0.147], [7.629, 8.224, 0.582], [1.598, 2.96, 9.58], [2.378, 8.026, 7.124], [4.859, 3.4, 0.696], [0.885, 6.91, 5.396], [2.881, 0.212, 9.679]], "Ta": [[2.318, 1.699, 8.404], [9.081, 4.636, 0.914], [2.79, 6.301, 6.359], [9.796, 2.167, 7.666], [1.253, 9.434, 2.619], [8.841, 1.571, 4.233], [3.333, 6.524, 10.376], [9.288, 8.967, 5.013], [4.104, 2.368, 2.061], [3.077, 5.685, 2.946], [7.471, 9.065, 9.661], [5.999, 2.44, 7.814], [0.747, 3.493, 5.321], [6.294, 7.291, 1.43], [6.141, 4.064, 10.45], [10.058, 6.426, 6.603], [2.366, 9.527, 8.207], [10.38, 10.465, 10.133], [10.404, 7.441, 0.142], [5.767, 9.859, 6.766], [5.894, 2.084, 4.733], [0.069, 6.55, 3.698]]}}, "structure_relaxed_by_dft": {"cubic_cell_side_angstrom": 10.899, "positions_angstrom": {"Hf": [[6.353, 6.088, 7.424], [4.02, 10.024, 10.825], [0.4, 1.972, 1.709], [6.877, 4.874, 3.601], [5.56, 7.524, 4.508], [4.102, 10.185, 3.202], [0.586, 4.755, 9.513]], "O": [[3.129, 8.438, 9.732], [10.479, 8.589, 3.53], [9.855, 2.37, 5.617], [7.899, 2.007, 7.58], [7.888, 3.399, 0.016], [10.376, 0.625, 8.373], [4.353, 5.706, 7.158], [4.243, 1.29, 3.881], [2.343, 9.75, 4.004], [0.09, 9.092, 0.722], [9.926, 6.478, 1.783], [4.428, 9.914, 7.932], [4.838, 5.446, 9.961], [4.828, 9.57, 4.99], [5.748, 3.203, 3.088], [7.09, 0.733, 3.969], [10.73, 3.787, 0.684], [0.946, 2.518, 6.962], [7.303, 8.925, 5.026], [0.498, 0.119, 2.494], [3.544, 6.636, 4.755], [2.862, 9.477, 1.532], [6.46, 5.798, 5.324], [7.301, 9.792, 7.84], [1.583, 7.242, 2.772], [2.348, 2.251, 1.404], [6.879, 5.482, 0.836], [9.539, 5.704, 10.245], [0.773, 9.353, 8.942], [4.727, 7.629, 0.451], [5.363, 8.652, 2.697], [2.495, 5.694, 8.831], [5.879, 0.859, 6.376], [1.134, 4.924, 3.511], [7.186, 6.934, 3.157], [9.316, 1.924, 2.417], [2.048, 0.159, 7.145], [7.623, 3.08, 4.658], [8.393, 5.834, 7.266], [1.048, 6.599, 10.582], [4.504, 0.529, 1.481], [5.9, 9.828, 10.336], [6.452, 4.233, 8.415], [9.433, 8.363, 9.612], [8.653, 4.545, 2.745], [2.233, 4.44, 5.869], [5.847, 2.196, 9.616], [8.541, 10.604, 10.203], [10.258, 4.841, 5.257], [6.806, 7.347, 8.957], [0.822, 2.373, 3.747], [3.958, 2.281, 7.828], [9.758, 8.376, 6.678], [9.196, 6.906, 4.7], [10.013, 3.6, 8.675], [0.427, 5.746, 7.688], [2.987, 5.697, 1.143], [5.044, 5.956, 2.886], [5.522, 3.318, 6.073], [9.472, 10.793, 4.819], [3.361, 3.852, 3.264], [5.659, 7.838, 6.596], [0.17, 0.887, 0.037], [7.725, 8.157, 0.623], [1.698, 3.091, 9.472], [2.496, 7.998, 6.998], [4.813, 3.371, 0.705], [0.839, 6.872, 5.382], [2.85, 0.288, 9.614]], "Ta": [[2.316, 1.725, 8.318], [9.029, 4.601, 0.91], [2.624, 6.073, 6.77], [9.783, 2.174, 7.572], [1.187, 9.344, 2.596], [8.802, 1.573, 4.125], [3.355, 6.546, 10.403], [9.14, 8.933, 4.996], [4.041, 2.399, 2.098], [3.044, 5.673, 3.091], [7.441, 9.016, 9.619], [5.999, 2.404, 7.751], [0.717, 3.483, 5.188], [6.322, 7.286, 1.477], [6.104, 4.011, 10.396], [9.956, 6.412, 6.55], [2.432, 9.479, 8.098], [10.371, 10.374, 9.99], [10.301, 7.384, 0.126], [5.771, 9.762, 6.697], [5.863, 2.055, 4.694], [0.01, 6.479, 3.724]]}}, "run_times": ["melt and quench on the learned potential PET-MAD-S 1.6 (with VASP's single points, to correct its pressure), 6 runs (98 atoms): 4,081 to 8,309 s each on 4 vCPUs (AMD EPYC, Intel Xeon).", "r²SCAN+rVV10 relaxation in VASP, 6 runs (98 atoms): 339 to 2,217 s each on 16 vCPUs (AMD EPYC, Intel Xeon).", "r²SCAN response to a field in VASP, 4 runs (98 atoms): 1,604 to 3,559 s each on 16 vCPUs (AMD EPYC).", "r²SCAN+rVV10 force constants in VASP, 4 runs (98 atoms): 535 to 992 s each on 16 vCPUs (AMD EPYC, Intel Xeon).", "r²SCAN+rVV10 elastic constants in VASP, 6 runs (98 atoms): 892 to 3,254 s each on 16 vCPUs (AMD EPYC, Intel Xeon).", "HSE06 levels in VASP, 4 runs (98 atoms): 195 to 356 s each on 16 vCPUs (AMD EPYC, Intel Xeon).", "r²SCAN optical spectrum in VASP, 4 runs (98 atoms): 756 to 895 s each on 16 vCPUs (AMD EPYC)."]}